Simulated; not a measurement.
{"formula": "Ag3TiF7", "space_group": "R3m", "property": "relaxed structure and formation energy", "method": {"name": "r²SCAN", "program": "dft", "known_error": "On oxides and halides in our tests, it missed measured formation enthalpies by 0.07 eV per atom and volumes by 1% on average. Its competing phases and elements may have used one too. Put on one zero, their energies agreed within 0.13 meV per atom in nine of ten, but about one magnetic run in fifty ended in another state."}, "notes": ["A learned potential took the relaxation's first steps, and DFT finished it. No distortion of lower symmetry was looked for, except any that an order of spins or orbitals brings, so the crystal may be unstable against one.", "The hull is built from a list of measured and predicted phases of these elements, in the same method. Most of those were relaxed by a learned potential and then loosely by DFT, which in a few left the potential's cell as it was.", "In our tests the cohesive energies of 22 transition metals missed by 0.4 eV per atom on average, and a compound carries its elements' errors in proportion.", "A label such as F1 counts that element's sites, in the structure's order.", "The formation energy is relative to fcc Ag, ω-Ti (lower in r²SCAN than its usual form) and F₂ molecules.", "Our list of phases has no other structure of this formula, so none was compared.", "r²SCAN puts Cu's and Ag's filled d levels too high, so such a compound's gap is typically 1 to 2 eV too narrow, and can close."], "values": {"formation_energy_eV_per_atom": -2.309, "energy_above_hull_meV_per_atom": 31, "cohesive_energy_eV_per_atom": 4.08, "band_gap_eV": 1.96, "gap_is_direct": false, "least_direct_gap_eV": 2.06, "density_g_per_cm3": 5.76, "volume_Å3_per_atom": 13.21, "magnetic_order": "none", "dimensions_of_bonding": 3, "is_polar": true, "nearest_neighbours_Å": {"Ti–F": 1.92, "Ag–F": 2.37}, "neighbours": {"Ag": "7 F at 2.37 to 2.59 Å and 2 Ag at 3.00 Å", "Ti": "7 F (4 at 1.92 and 3 at 1.98 Å)", "F1": "1 Ti at 1.92 Å and 3 Ag at 2.59 Å", "F2": "1 Ti at 1.98 Å and 3 Ag (1 at 2.37 and 2 at 2.51 Å)", "F3": "1 Ti at 1.92 Å and 3 Ag (1 at 2.42 and 2 at 2.52 Å)"}, "shortest_distances_of_other_pairs_Å": {"Ag–Ti": 3.64}, "lowest_mixture_of_other_formulas": [{"formula": "Ag2TiF6", "space_group": "P-31m", "share_of_atoms": 0.818, "formation_energy_eV_per_atom": -2.602, "structure_is_by_analogy": true}, {"formula": "AgF", "space_group": "P6_3/mmc", "share_of_atoms": 0.182, "formation_energy_eV_per_atom": -1.159, "structure_is_from": "our own calculations"}], "energy_above_that_mixture_meV_per_atom": 31}, "structure": {"cell": {"a": 7.198, "c": 9.718}, "sites": [["Ag", "9b", 0.1387, 0.8613, 0], ["Ti", "3a", 0, 0, 0.6222], ["F", "3a", 0, 0, 0.4251], ["F", "9b", 0.1188, 0.8812, 0.7574], ["F", "9b", 0.1834, 0.8166, 0.2424]], "relaxed_in": "r²SCAN", "before_relaxation": {"source": "a calculated one from the Alexandria database", "space_group": "R3m", "cell": {"a": 7.381, "c": 9.822}, "sites": [["Ag", "9b", 0.1399, 0.8601, 0], ["Ti", "3a", 0, 0, 0.6225], ["F", "3a", 0, 0, 0.4257], ["F", "9b", 0.118, 0.882, 0.7573], ["F", "9b", 0.1852, 0.8148, 0.2422]]}}, "notes_on_the_results": {"notes": ["Through its 7 F, Ag shares edges with 6 Ag and 3 Ti, and corners with 2 Ag and 1 Ti. Through its 7 F, Ti shares edges with 9 Ag, and corners with 3 Ag.", "The AgF in the mixture lies 20 meV per atom below a measured form, which is in space group Fm-3m (COD 9008598).", "No moments survive from a start with parallel spins.", "The band gap is indirect, from the zone-boundary point k = (0.5, 0, 0.5) to Γ. The least direct gap lies at Γ. Here k is in the reciprocal axes of the conventional cell."]}, "run_times": {"relaxation_and_ground_state": ["The learned potential PET-MAD, first guess at the structure, which DFT may not use (11 atoms): 12 s on 4 vCPUs (Intel Xeon).", "r²SCAN single point, 2 runs (11 atoms): 12 s (80 k-points, spin-polarised) and 15 s (7×7×7 k-mesh) on 4 vCPUs (AMD EPYC).", "r²SCAN relaxation (11 atoms, 80 k-points, 5 steps): 14 s on 4 vCPUs (AMD EPYC).", "r²SCAN single point with band energies, 2 runs (11 atoms, 80 k-points): 12 s (bands at 21 k-points) and 14 s (bands at 70 k-points) on 4 vCPUs (AMD EPYC).", "Together these used 5.3 vCPU-minutes."]}}